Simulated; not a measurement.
{"formula": "BaNiNpO6", "space_group": "C2", "property": "band gap", "method": {"name": "HSE06, without phonons or spin–orbit coupling, but for the values that name the coupling", "program": "dft", "known_error": "In our tests on 44 magnetic insulators of 3d metals, HSE06 missed the measured gap, mostly an edge of absorption, by 0.7 eV on average, and was usually too wide."}, "notes": ["Whether the gap is direct is judged in the zone of the magnetic cell, which is twice as large as the crystal's primitive cell and folds its bands.", "That is with the moments along c, and is only an estimate, since a magnet's band edges may be other states in the two methods.", "The remaining notes are on the crystal's structure and ground state.", "r²SCAN+U can choose the wrong magnetic order, or give one to a crystal that really has none."], "values": {"band_gap_eV": 2.47, "gap_type": "indirect", "least_direct_gap_eV": 2.51, "band_gap_with_spin_orbit_eV": 2.23, "sizes_of_the_largest_moments_within_atomic_spheres_μB": {"Ni": 0.89}}, "structure": {"cell": {"a": 5.401, "b": 8.893, "c": 5.847, "beta": 92.12}, "sites": [["Ba", "2a", 0, 0, 0], ["Ni", "2b", 0, 0.6817, 0.5], ["Np", "2b", 0, 0.346, 0.5], ["O", "4c", 0.1222, 0.5229, 0.6893], ["O", "4c", 0.1778, 0.206, 0.7046], ["O", "4c", 0.1782, 0.8246, 0.6785]], "relaxed_in": "r²SCAN+U (U = 2.4 eV on Ni)", "starting_structure": "a calculated one from the Alexandria database"}, "ground_state": {"method": "r²SCAN+U", "program": "dft", "energy_above_hull_meV_per_atom": 134, "band_gap_eV": 1.08, "band_gap_with_spin_orbit_eV": 0.84, "magnetic_order": "antiferromagnetic"}, "notes_on_the_results": {"notes": ["The gap with spin–orbit coupling is HSE06's, less the 0.24 eV that the coupling takes from the gap in r²SCAN+U on this structure."]}, "run_times": {"this_property": ["HSE06 single point with band energies (18 atoms, 24 k-points, bands at 6 k-points, spin-polarised): 9.4 min on 16 vCPUs (AMD EPYC)."]}}